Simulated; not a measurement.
{"formula": "NaSrAcCl6", "space_group": "P4_2nm", "property": "orbital make-up of the electronic states", "method": {"name": "r²SCAN+rVV10, with Löwdin's projections of the states", "program": "our DFT code", "known_error": "In our tests on 61 crystals, our DFT code and VASP agreed within 0.05 eV on a centre and 1 point on a share nine times in ten, but another choice of orbitals often changes a share by 10 to 60% of itself, and typically moves a centre by 0.1 eV, or by 0.3 for an early metal's d and 0.7 for a metal's p."}, "notes": ["Our DFT code projects the states on free atoms' orbitals, made orthogonal by Löwdin's method, and our own script averages over energy, so counts and shares are approximate.", "A shell's centre is the mean energy of the middle 80% of its filled states, over all its element's atoms, and its marks are the means around their 10% and 90% points. Its count includes its share of the bonds, so a formally empty shell has one too.", "Energies are from the valence-band top, and states are counted down to −12 eV, or −17 for Ac 6d and Cl 3p. A shell may have gaps between its marks, so its centre is a mean and needn't be a level. Weight in a distant band can pull a mark far out, and the centre too.", "The shares of the highest filled and the lowest empty state are means over any states that are degenerate with them. Those within 0.3 eV can differ, since a flatter band nearby can outweigh that state.", "The rest of the states lies in shells that aren't named, such as most elements' outer s, or in no orbital, as between the atoms. At the lowest empty state it is so large that the named shells are a poor description. Most metals' empty p shells aren't projected on, so their neighbours' counts and shares take in part of that weight.", "The empty d shell of Sr is projected on for the shares, and not for the counts.", "The d shells of Sr and Ac are wide enough to take in part of the neighbours' states, so their weight in the filled states can be too high.", "The f shell of Ac is empty in the free atom, so its count is mixed in from other states, and its weight in the filled states depends much on the projection.", "The values leave out spin–orbit coupling.", "The remaining notes are on the crystal's structure and ground state.", "The gap of a halide in r²SCAN+rVV10 is typically 25 to 35% too narrow, by our tests."], "structure": {"cell": {"a": 6.617, "c": 13.168}, "sites": [["Na", "2a", 0, 0, 0], ["Sr", "2a", 0, 0, 0.3337], ["Ac", "2a", 0, 0, 0.6671], ["Cl", "4c", 0.1942, 0.1942, 0.8377], ["Cl", "4c", 0.1927, 0.1927, 0.1629], ["Cl", "4c", 0.2011, 0.2011, 0.5007]], "relaxed_in": "r²SCAN+rVV10", "starting_structure": "a calculated one from the Alexandria database"}, "values": {"filled_shells": {"Ac 6d": {"electrons_per_atom": 1.5, "centre_eV": null, "lower_mark_eV": null, "upper_mark_eV": -0.8}, "Ac 5f": {"electrons_per_atom": 0.5, "centre_eV": -0.89, "lower_mark_eV": -6.3, "upper_mark_eV": -0.4}, "Cl 3p": {"electrons_per_atom": 5.6, "centre_eV": -0.95, "lower_mark_eV": -1.8, "upper_mark_eV": -0.3}}, "shares_within_0.3_eV_of_the_valence_band_top_percent": {"Cl 3p": 98, "Ac 5f": 1, "the rest": 1}, "shares_within_0.3_eV_of_the_conduction_band_bottom_percent": {"Ac 6d": 59, "Sr 4d": 9, "Cl 3p": 6, "the rest": 25}, "shares_of_the_highest_filled_state_percent": {"Cl 3p": 100}, "shares_of_the_lowest_empty_state_percent": {"Ac 6d": 22, "Sr 4d": 3, "Cl 3p": 2, "the rest": 73}}, "ground_state": {"method": "r²SCAN+rVV10", "program": "our DFT code", "energy_above_hull_meV_per_atom": 110, "magnetic_order": "none"}, "notes_on_the_results": {"notes": ["Part of Ac 6d lies far down, among the s bands, which pull its lower mark down to −13.1 eV, and can pull its centre too, which comes out at −3.72 eV, so neither is given as a value."]}, "run_times": {"this_property": ["Our DFT code, r²SCAN+rVV10 single point with density of states, 2 runs (18 atoms, 48 k-points, 405-point k-mesh for the density of states): 94 to 95 s each on 16 vCPUs (Intel Xeon).", "Of these, the runs added for the analysis of the shells (methods run: r²SCAN+rVV10) used 25 vCPU-minutes.", "Of these, the runs added for the analysis of the band edges (methods run: r²SCAN+rVV10) used 25 vCPU-minutes.", "A calculation may also rest on runs that weren't added for it."]}}